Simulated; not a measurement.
{"formula": "NaLaRu2O8", "space_group": "P1", "property": "Mössbauer parameters", "of": {"nucleus": "99Ru"}, "method": {"name": "r²SCAN", "program": "dft", "known_error": "In our tests its isomer shifts missed 11 measured ones by 0.06 mm/s on average, of a range of 1.9."}, "notes": ["The parameters are for atoms at rest. Velocities are for the γ ray of 89.4 keV. The coupling is eQVzz, for the excited level's tabulated quadrupole moment Q of +231 mb (Stone, IAEA, INDC(NDS)-0833, 2021). A site's number counts its element's sites in the structure's order.", "The hyperfine field rests on the calculated magnetic order, leaves out its orbital and dipolar parts, which can be as large, and isn't given as a value. In our tests on two oxides, with parallel spins, it was 0.9 and 2.9 times the measured one.", "The isomer shift is against Ru metal, from the density at the nucleus by a straight line that is fitted to the measured shifts of 11 sites. Four of those are complex ions, which we calculated in salts of our own choice. We haven't compared this nucleus's calculated couplings with measured ones.", "The gradients are those of the magnetic state, whose order, uneven filling of the orbitals or slight distortion can give a site a gradient or an asymmetry that the structure's symmetry forbids.", "The gradient at Ru depends on how its open d shell is filled, which spin–orbit coupling, left out here, can change. In our tests on four salts of Fe with nearly degenerate d orbitals, the splittings were mostly 1.6 to 3 times too large.", "Where the asymmetry is near 1, the signs and Vzz's axis say little.", "The remaining notes are on the crystal's structure and ground state.", "r²SCAN can choose the wrong magnetic order, or give one to a crystal that really has none."], "caution": "The crystal's structure or ground state is in some doubt; see the notes after the results.", "values": {"sites": {"Ru1": {"isomer_shift_mm_per_s": 0.4, "quadrupole_coupling_mm_per_s": 0.63, "Vzz_1e21_V_per_m2": 8.13, "asymmetry": 0.85, "Vzz_axis": "at 29° to its shortest bond (to O)", "contact_hyperfine_field_T": null}, "Ru2": {"isomer_shift_mm_per_s": 0.39, "quadrupole_coupling_mm_per_s": 0.88, "Vzz_1e21_V_per_m2": 11.3, "asymmetry": 0.55, "Vzz_axis": "at 14° to its shortest bond (to O)", "contact_hyperfine_field_T": null}}, "mean_isomer_shift_mm_per_s": 0.4}, "structure": {"cell": {"a": 5.103, "b": 5.423, "c": 6.794, "alpha": 111.37, "beta": 110.34, "gamma": 94}, "sites": [["Na", "1a", 0, 0, 0], ["La", "1a", 0.2381, 0.7355, 0.4747], ["Ru", "1a", 0.4701, 0.483, 0.9494], ["Ru", "1a", 0.7572, 0.2695, 0.5321], ["O", "1a", 0.1699, 0.5852, 0.7816], ["O", "1a", 0.3115, 0.4495, 0.1408], ["O", "1a", 0.4026, 0.0518, 0.3477], ["O", "1a", 0.5244, 0.1514, 0.8354], ["O", "1a", 0.6243, 0.5465, 0.6893], ["O", "1a", 0.7875, 0.7268, 0.1459], ["O", "1a", 0.8645, 0.3185, 0.3286], ["O", "1a", 0.9181, 0.0335, 0.6304]], "relaxed_in": "r²SCAN", "starting_structure": "a calculated one from the Alexandria database"}, "ground_state": {"method": "r²SCAN", "program": "dft", "energy_above_hull_meV_per_atom": 42, "magnetic_order": "antiferromagnetic"}, "notes_on_the_results": {"notes": ["At Ru1 the calculation gives a contact hyperfine field of size 28.9 T.", "At Ru2 the calculation gives a contact hyperfine field of size 27.7 T.", "By Löwdin's projections, Ru1's d orbitals hold 5.92 electrons, and dxy + dx²−y² − (dxz + dyz)/2 − dz² is +0.15, with z along the axis of Vzz; Ru2's d orbitals hold 5.94 electrons, and dxy + dx²−y² − (dxz + dyz)/2 − dz² is +0.16, with z along the axis of Vzz. These counts move charge from anions to cations, so they compare only between sites with like neighbours, and to about 0.03 electron. A positive imbalance makes Vzz more positive, but uneven p orbitals, which aren't counted, often outweigh it.", "The remaining notes are on the crystal's structure and ground state.", "The crystal's relaxation began in space group I-4 with 12 atoms in the primitive cell, and didn't keep that symmetry.", "Without a U, the gap in r²SCAN of a compound with moments on an open d shell can be several times too narrow.", "The ground state leaves out spin–orbit coupling, which is strong on Ru, and can change or remove the moments, and with them the order and any gap."]}, "run_times": {"this_property": ["r²SCAN single point with electric field gradients (24 atoms, 128 k-points, spin-polarised): 68 s on 16 vCPUs (Intel Xeon).", "r²SCAN single point (24 atoms, 128 k-points, spin-polarised): 73 s on 16 vCPUs (Intel Xeon).", "Together these used 38 vCPU-minutes."]}}